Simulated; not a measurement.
{"formula": "Ba3CaRuO6", "space_group": "R-3c", "property": "band gap", "method": {"name": "HSE06, without phonons or spin–orbit coupling", "program": "dft", "known_error": "In our one test on a magnet of a 4d or 5d metal HSE06's gap was about 2 eV wider than the measured one, and in 44 magnetic insulators of 3d metals it missed by 0.7 eV on average."}, "notes": ["Coordinates of k are in the reciprocal axes of the conventional cell.", "The remaining notes are on the crystal's structure and ground state.", "r²SCAN can choose the wrong magnetic order, or give one to a crystal that really has none."], "caution": "Some of these results are doubtful; see the notes after them.", "values": {"band_gap_eV": 1.83, "gap_type": "direct", "valence_top_at": "Γ", "conduction_bottom_at": "Γ", "least_direct_gap_eV": 1.83}, "structure": {"cell": {"a": 10.308, "c": 11.613}, "sites": [["Ba", "18e", 0.361, 0, 0.25], ["Ca", "6a", 0, 0, 0.25], ["Ru", "6b", 0, 0, 0], ["O", "36f", 0.0198, 0.1686, 0.3956]], "relaxed_in": "r²SCAN", "starting_structure": "a guess, made by putting other elements into another crystal's structure, and relaxing or resizing it with learned potentials"}, "ground_state": {"method": "r²SCAN", "program": "dft", "energy_above_hull_meV_per_atom": 0, "band_gap_eV": 0.42, "magnetic_order": "antiferromagnetic"}, "notes_on_the_results": {"notes": ["The conduction bands are as low at the zone-boundary point k = (0.5, 0, 0.5), to within 0.01 eV.", "HSE06 can hold up moments and open a false gap in a compound of a 4d or 5d metal that is really a metal, as many ruthenates and molybdates are.", "The remaining notes are on the crystal's structure and ground state.", "The ground state leaves out spin–orbit coupling, which is strong on Ru, and can change or remove the moments, and with them the order and any gap."]}, "run_times": {"this_property": ["HSE06 single point with band energies (22 atoms, 3×3×3 k-mesh, bands at 4 k-points, spin-polarised): 89 s on 16 vCPUs (AMD EPYC)."]}}